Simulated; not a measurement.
{"material": "Ba₀.₅Sr₀.₅Zr₀.₅Ti₀.₅O₃/LaScO₃ on Ba₀.₅Sr₀.₅Zr₀.₅Ti₀.₅O₃(001)", "family": "junctions of perovskite oxides", "design": {"substrate": "Ba0.5Sr0.5Zr0.5Ti0.5O3", "face": "001", "first": "Ba0.5Sr0.5Zr0.5Ti0.5O3", "second": "LaScO3"}, "junction": "Ba₀.₅Sr₀.₅Zr₀.₅Ti₀.₅O₃/LaScO₃ on Ba₀.₅Sr₀.₅Zr₀.₅Ti₀.₅O₃(001)", "structure": "perovskite", "substrate": "Ba₀.₅Sr₀.₅Zr₀.₅Ti₀.₅O₃", "face": "(001)", "method": {"program": "dft", "version": "0.2.0 for most permittivities and relaxations of superlattices", "settings": "PAW at 520 eV. Each layer is relaxed in r²SCAN as a strained bulk crystal. Its band edges are those of a dielectric-dependent hybrid, which is PBE0 with its share of exact exchange set once to the inverse of the layer's electronic permittivity in r²SCAN. r²SCAN adds the shifts from a finer k-mesh and from spin–orbit coupling. The potentials at the atoms of an r²SCAN superlattice line up the two layers, whose middles are held while the interfaces relax, and the barriers are the mean of its two interfaces'."}, "check_against_measurements": {"summary": "The barrier for holes was compared with five measured junctions (Schafranek et al., 2011; Treske et al., 2015; Baniecki et al., 2017; Kim et al., 2019; Hoffmann et al., 2026), which are too few for a verdict. Two of the five are photoemission values that their authors think 0.3 and 0.4 eV too small, and two more junctions were left out since laboratories disagree. Its mean error was 0.58 eV in a value, more than the measured values' mean size of 0.34 eV, and 0.43 eV in a change between two junctions, which beats predicting no change (0.73 eV) only through one of the five. Two barriers calculated as 1.1 eV were measured as 0.16 and 0.30 eV, and one calculated as −0.54 eV as 0.15 eV. HSE06, which hadn't been chosen beforehand, did better on the same five, with 0.37 eV in a value and 0.16 eV in a change. The barrier for electrons did worse than predicting no change, with a mean error of 1.2 eV on six junctions, whose values were derived from valence offsets and gaps, or from tunnelling fits that their authors call underestimates (Kim et al., 2017 and 2019; Cho et al., 2021). Alloys and the gaps are unchecked.", "properties": {"barrier for holes": {"bar": "missed, with too few cases, an error in a change of 0.43 eV, against a bar of 0.35 and 0.73 for predicting no change, and an error in a value of 0.58 eV, against a bar of 0.17", "least_change_taken_as_resolved": "0.75 eV"}}, "failed": {"barrier for electrons": "an error in a change of 0.83 eV, against a bar of 0.13 and 0.27 for predicting no change"}}, "warnings": "An alloy is one small ordered cell, the interfaces are undoped, and the atoms don't vibrate. Whether a layer could be grown, or would relax its strain, separate or take another structure, is untested. Each bulk layer keeps a centre of inversion, so a ferroelectric is calculated unpolarised. The superlattice's free planes can polarise. In five junctions with a titanate, barring their moves in the plane changed the r²SCAN line-up by up to 0.05 eV. Relaxed in the DFT code's r²SCAN, eleven alloys' lattice constants lay from 0.1% below to 0.8% above the interpolated ones, so an alloy's strains can be out by that much. Two B cations in equal amounts are in rock-salt order, whose gap may be far from a random alloy's. The layers share an AO plane at one interface and a BO₂ plane at the other, and the barriers are the mean of the two. Those planes leave no charge even where the cations' valences differ, so any electron gas is left out.", "definitions": "The barrier for electrons is the second layer's conduction edge less the first's, and that for holes is the first's valence edge less the second's. Of the four methods, the last is the result, and the only one that the check against measurements speaks of. The substrate only sets the lattice in the plane. Strain is positive under tension, against a lattice that in an alloy is interpolated linearly between calculated ones.", "barriers_from_the_first_layer_into_the_second_eV": {"r²SCAN": {"electrons": 1.639, "holes": -0.08}, "HSE06": {"electrons": 1.918, "holes": -0.09}, "dielectric-dependent hybrid": {"electrons": 1.94, "holes": -0.009}, "that hybrid with spin–orbit coupling": {"electrons": 1.959, "holes": -0.016}}, "calculated_alignment": "between straddling and staggered, as one barrier is under 0.1 eV", "layers": [{"material": "Ba₀.₅Sr₀.₅Zr₀.₅Ti₀.₅O₃", "is_an_ordered_model_of_an_alloy": true, "strains_along_the_cell_vectors_in_the_plane_percent": [0.0, 0.0], "principal_strains_in_the_plane_percent": [0.0, 0.0], "strain_along_the_growth_percent": 0.16, "mean_bonds_A": {"Zr–O": 2.089, "Ti–O": 1.97}, "mean_B_O_B_angles_degrees": {"in the plane": 176.3, "across the plane": 174.8}, "electronic_permittivity_r2scan": 4.97, "share_of_exact_exchange": 0.201, "orbitals_of_the_edges_r2scan": {"valence": {"O 2p": 0.997}, "conduction": {"O 2p": 0.013, "Zr 4d": 0.311, "Ti 3d": 0.676}}, "gap_eV": {"r²SCAN": 2.878, "HSE06": 3.948, "dielectric-dependent hybrid": 4.24, "that hybrid with spin–orbit coupling": 4.225}, "structure_before_relaxing_A": {"symbols": ["O", "O", "O", "O", "O", "O", "O", "O", "O", "O", "O", "O", "Zr", "Ti", "Ti", "Zr", "Ba", "Sr", "Ba", "Sr"], "cell": [[5.733, 0.0, 0.0], [0.0, 5.733, 0.0], [0.0, 0.0, 8.107]], "positions": [[1.289925, 1.576575, -0.202692], [4.156425, 1.289925, 0.202692], [1.576575, 4.443075, -0.202692], [4.443075, 4.156425, 0.202692], [0.286626, 0.0, 2.02675], [2.579874, 2.8665, 2.02675], [1.289925, 1.576575, 4.256192], [4.156425, 1.289925, 3.850808], [1.576575, 4.443075, 4.256192], [4.443075, 4.156425, 3.850808], [-0.286626, 0.0, 6.08025], [3.153126, 2.8665, 6.08025], [0.0, 0.0, 0.0], [2.8665, 2.8665, 0.0], [0.0, 0.0, 4.0535], [2.8665, 2.8665, 4.0535], [2.8665, 0.0, 2.02675], [0.0, 2.8665, 2.02675], [2.8665, 0.0, 6.08025], [0.0, 2.8665, 6.08025]]}, "structure_after_relaxing_A": {"symbols": ["O", "O", "O", "O", "O", "O", "O", "O", "O", "O", "O", "O", "Zr", "Ti", "Ti", "Zr", "Ba", "Sr", "Ba", "Sr"], "cell": [[5.733, 0.0, 0.0], [0.0, 5.733, 0.0], [-0.000214, 0.000951, 8.119632]], "positions": [[1.450448, 1.501348, 8.03522], [4.271161, 1.489498, 0.035944], [1.461626, 4.244452, 8.083688], [4.282338, 4.232603, 0.084412], [0.069967, 0.042719, 2.089672], [2.768468, 2.837104, 1.970174], [1.362815, 1.419862, 4.142814], [4.352885, 1.40235, 4.027779], [1.379902, 4.331601, 4.091853], [4.369972, 4.314088, 3.976818], [5.662819, -0.041768, 6.02996], [2.964319, 2.896847, 6.149458], [-0.0, 0.0, 0.0], [2.8665, 2.8665, 0.0], [-0.000107, 0.000475, 4.059816], [2.866393, 2.866975, 4.059816], [2.870259, -0.002106, 2.029953], [0.007274, 2.860866, 2.030211], [2.862528, 0.003057, 6.089678], [-0.007487, 2.873084, 6.089421]]}}, {"material": "LaScO₃", "is_an_ordered_model_of_an_alloy": false, "strains_along_the_cell_vectors_in_the_plane_percent": [0.0, 0.0], "principal_strains_in_the_plane_percent": [0.0, 0.0], "strain_along_the_growth_percent": -0.12, "mean_bonds_A": {"Sc–O": 2.104}, "mean_B_O_B_angles_degrees": {"in the plane": 149.3, "across the plane": 147.5}, "electronic_permittivity_r2scan": 4.64, "share_of_exact_exchange": 0.216, "orbitals_of_the_edges_r2scan": {"valence": {"O 2p": 0.96, "La 5p": 0.011, "La 5d": 0.019, "La 4f": 0.006}, "conduction": {"O 2p": 0.022, "Sc 3d": 0.63, "La 5d": 0.099, "La 4f": 0.249}}, "gap_eV": {"r²SCAN": 4.437, "HSE06": 5.776, "dielectric-dependent hybrid": 6.172, "that hybrid with spin–orbit coupling": 6.168}, "structure_before_relaxing_A": {"symbols": ["O", "O", "O", "O", "O", "O", "O", "O", "O", "O", "O", "O", "Sc", "Sc", "Sc", "Sc", "La", "La", "La", "La"], "cell": [[5.733, 0.0, 0.0], [0.0, 5.733, 0.0], [0.0, 0.0, 8.107]], "positions": [[1.289925, 1.576575, -0.202692], [4.156425, 1.289925, 0.202692], [1.576575, 4.443075, -0.202692], [4.443075, 4.156425, 0.202692], [0.286626, 0.0, 2.02675], [2.579874, 2.8665, 2.02675], [1.289925, 1.576575, 4.256192], [4.156425, 1.289925, 3.850808], [1.576575, 4.443075, 4.256192], [4.443075, 4.156425, 3.850808], [-0.286626, 0.0, 6.08025], [3.153126, 2.8665, 6.08025], [0.0, 0.0, 0.0], [2.8665, 2.8665, 0.0], [0.0, 0.0, 4.0535], [2.8665, 2.8665, 4.0535], [2.8665, 0.0, 2.02675], [0.0, 2.8665, 2.02675], [2.8665, 0.0, 6.08025], [0.0, 2.8665, 6.08025]]}, "structure_after_relaxing_A": {"symbols": ["O", "O", "O", "O", "O", "O", "O", "O", "O", "O", "O", "O", "Sc", "Sc", "Sc", "Sc", "La", "La", "La", "La"], "cell": [[5.733, 0.0, 0.0], [0.0, 5.733, 0.0], [0.0, 0.0, 8.097501]], "positions": [[1.182107, 1.69116, 7.6738], [4.048607, 1.17534, 0.423701], [1.684393, 4.55766, 7.6738], [4.550893, 4.04184, 0.423701], [0.56364, 0.175148, 2.024375], [2.30286, 3.041648, 2.024375], [1.182107, 1.69116, 4.472452], [4.048607, 1.17534, 3.625049], [1.684393, 4.55766, 4.472452], [4.550893, 4.04184, 3.625049], [5.16936, -0.175148, 6.073126], [3.43014, 2.691352, 6.073126], [0.0, 0.0, -0.0], [2.8665, 2.8665, -0.0], [0.0, 0.0, 4.048751], [2.8665, 2.8665, 4.048751], [2.921745, -0.229547, 2.024375], [-0.055245, 2.636953, 2.024375], [2.811255, 0.229547, 6.073126], [0.055245, 3.096047, 6.073126]]}}], "superlattice": {"thicknesses_A": {"Ba₀.₅Sr₀.₅Zr₀.₅Ti₀.₅O₃": 22.3, "LaScO₃": 26.3}, "atoms_held": [1, 3, 6, 8, 11, 14, 17, 20, 23, 26, 29, 31, 34, 36, 39, 42, 45, 48, 51, 53, 56, 59, 63, 66, 70, 73, 76, 79, 82, 85, 89, 92, 95, 98, 102, 105, 108, 111, 115, 118], "structure_before_relaxing_A": {"symbols": ["O", "O", "O", "O", "O", "O", "O", "O", "O", "O", "O", "O", "O", "O", "O", "O", "O", "O", "O", "O", "O", "O", "O", "O", "O", "O", "O", "O", "O", "O", "O", "O", "O", "Zr", "Zr", "Zr", "Ti", "Ti", "Ti", "Ti", "Ti", "Zr", "Zr", "Zr", "Ba", "Ba", "Ba", "Sr", "Sr", "Sr", "Ba", "Ba", "Sr", "Sr", "Sr", "O", "O", "O", "O", "O", "O", "O", "O", "O", "O", "O", "O", "O", "O", "O", "O", "O", "O", "O", "O", "O", "O", "O", "O", "O", "O", "O", "O", "O", "O", "O", "O", "O", "O", "O", "O", "O", "O", "O", "Sc", "Sc", "Sc", "Sc", "Sc", "Sc", "Sc", "Sc", "Sc", "Sc", "Sc", "Sc", "Sc", "La", "La", "La", "La", "La", "La", "La", "La", "La", "La", "La", "La", "La"], "cell": [[5.733, 0.0, 0.0], [0.0, 5.733, 0.0], [-0.000588, 0.002615, 48.645866]], "positions": [[1.450073, 1.503012, 48.561454], [1.450448, 1.501348, 8.03522], [1.450234, 1.502299, 16.154852], [4.270947, 1.490449, 8.155576], [4.270733, 1.4914, 16.275208], [1.461251, 4.246116, 48.609922], [1.461626, 4.244452, 8.083688], [1.461412, 4.245403, 16.20332], [4.282124, 4.233554, 8.204044], [4.28191, 4.234505, 16.323676], [0.069967, 0.042719, 2.089672], [0.069753, 0.04367, 10.209304], [0.069539, 0.044621, 18.328936], [2.768468, 2.837104, 1.970174], [2.768254, 2.838055, 10.089806], [2.76804, 2.839006, 18.209438], [1.362815, 1.419862, 4.142814], [1.362601, 1.420813, 12.262446], [1.362387, 1.421764, 20.382078], [4.352885, 1.40235, 4.027779], [4.352671, 1.403301, 12.147411], [4.352457, 1.404252, 20.267043], [1.379902, 4.331601, 4.091853], [1.379688, 4.332552, 12.211485], [1.379474, 4.333503, 20.331117], [4.369972, 4.314088, 3.976818], [4.369758, 4.315039, 12.09645], [4.369544, 4.31599, 20.216082], [5.662819, 5.691232, 6.02996], [5.662605, 5.692183, 14.149592], [2.964319, 2.896847, 6.149458], [2.964105, 2.897798, 14.26909], [2.963891, 2.898749, 22.388722], [-0.0, 0.0, 0.0], [5.732786, 0.000951, 8.119632], [5.732572, 0.001902, 16.239264], [2.866286, 2.867451, 8.119632], [2.866072, 2.868402, 16.239264], [5.732893, 0.000475, 4.059816], [5.732679, 0.001426, 12.179448], [5.732465, 0.002377, 20.29908], [2.866393, 2.866975, 4.059816], [2.866179, 2.867926, 12.179448], [2.865965, 2.868877, 20.29908], [2.870259, 5.730894, 2.029953], [2.870045, 5.731845, 10.149585], [2.869831, 5.732796, 18.269217], [0.007274, 2.860866, 2.030211], [0.00706, 2.861817, 10.149843], [0.006846, 2.862768, 18.269475], [2.862528, 0.003057, 6.089678], [2.862314, 0.004008, 14.20931], [5.725513, 2.873084, 6.089421], [5.725299, 2.874035, 14.209053], [5.725085, 2.874986, 22.328685], [1.181518, 1.693775, 23.929662], [1.181518, 1.693775, 32.027163], [1.181518, 1.693775, 40.124664], [4.048018, 1.177955, 24.777064], [4.048018, 1.177955, 32.874565], [4.048018, 1.177955, 40.972066], [4.048607, 1.17534, 0.423701], [1.683804, 4.560275, 23.929662], [1.683804, 4.560275, 32.027163], [1.683804, 4.560275, 40.124664], [4.550304, 4.044455, 24.777064], [4.550304, 4.044455, 32.874565], [4.550304, 4.044455, 40.972066], [4.550893, 4.04184, 0.423701], [0.563051, 0.177763, 26.377738], [0.563051, 0.177763, 34.475239], [0.563051, 0.177763, 42.57274], [2.302272, 3.044263, 26.377738], [2.302272, 3.044263, 34.475239], [2.302272, 3.044263, 42.57274], [1.181518, 1.693775, 28.825815], [1.181518, 1.693775, 36.923316], [1.181518, 1.693775, 45.020817], [4.048018, 1.177955, 27.978412], [4.048018, 1.177955, 36.075913], [4.048018, 1.177955, 44.173414], [1.683804, 4.560275, 28.825815], [1.683804, 4.560275, 36.923316], [1.683804, 4.560275, 45.020817], [4.550304, 4.044455, 27.978412], [4.550304, 4.044455, 36.075913], [4.550304, 4.044455, 44.173414], [5.168772, 5.560467, 22.328988], [5.168772, 5.560467, 30.426489], [5.168772, 5.560467, 38.52399], [5.168772, 5.560467, 46.621491], [3.429552, 2.693967, 30.426489], [3.429552, 2.693967, 38.52399], [3.429552, 2.693967, 46.621491], [5.732412, 0.002615, 24.353363], [5.732412, 0.002615, 32.450864], [5.732412, 0.002615, 40.548365], [2.865911, 2.869115, 24.353363], [2.865911, 2.869115, 32.450864], [2.865911, 2.869115, 40.548365], [2.8665, 2.8665, -0.0], [5.732412, 0.002615, 28.402114], [5.732412, 0.002615, 36.499615], [5.732412, 0.002615, 44.597116], [2.865911, 2.869115, 28.402114], [2.865911, 2.869115, 36.499615], [2.865911, 2.869115, 44.597116], [2.921157, 5.506068, 26.377738], [2.921157, 5.506068, 34.475239], [2.921157, 5.506068, 42.57274], [5.677166, 2.639568, 26.377738], [5.677166, 2.639568, 34.475239], [5.677166, 2.639568, 42.57274], [2.810666, 0.232162, 22.328988], [2.810666, 0.232162, 30.426489], [2.810666, 0.232162, 38.52399], [2.810666, 0.232162, 46.621491], [0.054656, 3.098662, 30.426489], [0.054656, 3.098662, 38.52399], [0.054656, 3.098662, 46.621491]]}, "structure_after_relaxing_A": {"symbols": ["O", "O", "O", "O", "O", "O", "O", "O", "O", "O", "O", "O", "O", "O", "O", "O", "O", "O", "O", "O", "O", "O", "O", "O", "O", "O", "O", "O", "O", "O", "O", "O", "O", "Zr", "Zr", "Zr", "Ti", "Ti", "Ti", "Ti", "Ti", "Zr", "Zr", "Zr", "Ba", "Ba", "Ba", "Sr", "Sr", "Sr", "Ba", "Ba", "Sr", "Sr", "Sr", "O", "O", "O", "O", "O", "O", "O", "O", "O", "O", "O", "O", "O", "O", "O", "O", "O", "O", "O", "O", "O", "O", "O", "O", "O", "O", "O", "O", "O", "O", "O", "O", "O", "O", "O", "O", "O", "O", "O", "Sc", "Sc", "Sc", "Sc", "Sc", "Sc", "Sc", "Sc", "Sc", "Sc", "Sc", "Sc", "Sc", "La", "La", "La", "La", "La", "La", "La", "La", "La", "La", "La", "La", "La"], "cell": [[5.733, 0.0, 0.0], [0.0, 5.733, 0.0], [-0.000588, 0.002615, 48.645866]], "positions": [[1.233642, 1.638842, 48.211878], [1.450448, 1.501348, 8.03522], [1.456171, 1.490779, 16.121588], [4.270947, 1.490449, 8.155576], [4.275009, 1.509509, 16.323526], [1.683969, 4.54742, 48.209954], [1.461626, 4.244452, 8.083688], [1.435978, 4.227821, 16.157899], [4.282124, 4.233554, 8.204044], [4.260333, 4.245254, 16.358423], [0.179207, 0.092194, 2.093679], [0.069753, 0.04367, 10.209304], [0.182597, 0.045469, 18.333859], [2.579031, 2.853014, 2.02854], [2.768254, 2.838055, 10.089806], [2.638113, 2.859678, 18.221764], [1.360054, 1.397125, 4.232569], [1.362601, 1.420813, 12.262446], [1.345097, 1.482391, 20.566628], [4.3496, 1.407378, 4.002062], [4.352671, 1.403301, 12.147411], [4.290602, 1.311515, 20.12278], [1.335726, 4.308552, 4.173058], [1.379688, 4.332552, 12.211485], [1.575321, 4.498599, 20.606957], [4.347578, 4.3212, 3.946854], [4.369758, 4.315039, 12.09645], [4.524375, 4.206533, 20.070142], [5.619395, 5.691562, 6.04059], [5.662605, 5.692183, 14.149592], [2.986992, 2.899574, 6.166451], [2.964105, 2.897798, 14.26909], [3.284554, 2.729906, 22.306489], [-0.023319, 0.012421, 0.003006], [5.732786, 0.000951, 8.119632], [5.730666, -0.002363, 16.254756], [2.866286, 2.867451, 8.119632], [2.839289, 2.869691, 16.237566], [5.749016, -0.010653, 4.08389], [5.732679, 0.001426, 12.179448], [5.681395, 0.058302, 20.355034], [2.854358, 2.853752, 4.068628], [2.866179, 2.867926, 12.179448], [2.897912, 2.940134, 20.309386], [2.882574, 5.696256, 2.07033], [2.870045, 5.731845, 10.149585], [2.864472, 5.741457, 18.266561], [0.011421, 2.821149, 2.17296], [0.00706, 2.861817, 10.149843], [-0.008865, 2.845992, 18.204218], [2.864626, -0.003031, 6.106405], [2.862314, 0.004008, 14.20931], [5.716972, 2.868921, 6.124304], [5.725299, 2.874035, 14.209053], [5.773581, 3.041896, 22.317979], [1.242655, 1.639729, 23.964697], [1.181518, 1.693775, 32.027163], [1.185317, 1.692995, 40.114842], [4.058645, 1.165733, 24.697158], [4.048018, 1.177955, 32.874565], [4.053937, 1.182015, 40.961821], [4.039404, 1.144219, 0.08106], [1.742288, 4.59886, 23.961825], [1.683804, 4.560275, 32.027163], [1.684022, 4.559832, 40.116631], [4.558966, 4.051647, 24.742228], [4.550304, 4.044455, 32.874565], [4.551812, 4.047878, 40.959468], [4.664176, 3.970407, 0.232001], [0.553164, 0.16847, 26.36652], [0.563051, 0.177763, 34.475239], [0.569956, 0.182845, 42.548186], [2.307101, 3.047909, 26.371652], [2.302272, 3.044263, 34.475239], [2.302654, 3.043476, 42.546715], [1.186327, 1.692042, 28.817881], [1.181518, 1.693775, 36.923316], [1.187646, 1.689286, 44.994096], [4.053044, 1.183582, 27.952362], [4.048018, 1.177955, 36.075913], [4.050692, 1.171522, 44.170817], [1.684752, 4.559803, 28.822252], [1.683804, 4.560275, 36.923316], [1.693442, 4.566789, 44.968289], [4.554538, 4.043798, 27.961], [4.550304, 4.044455, 36.075913], [4.558272, 4.045863, 44.142668], [5.293711, 5.663057, 22.233449], [5.167587, 5.560488, 30.420198], [5.168772, 5.560467, 38.52399], [5.227413, 5.552496, 46.582076], [3.432363, 2.692699, 30.421283], [3.429552, 2.693967, 38.52399], [3.40568, 2.745376, 46.560362], [5.768113, -0.008174, 24.343604], [5.732412, 0.002615, 32.450864], [5.734521, 0.00431, 40.53415], [2.851495, 2.86909, 24.356623], [2.865911, 2.869115, 32.450864], [2.868466, 2.870572, 40.536293], [2.925289, 2.899388, -0.035225], [5.732561, 0.003057, 28.391564], [5.732412, 0.002615, 36.499615], [5.753032, -0.006123, 44.551631], [2.871243, 2.872289, 28.394796], [2.865911, 2.869115, 36.499615], [2.863092, 2.879226, 44.564066], [2.926221, 5.513827, 26.346947], [2.921157, 5.506068, 34.475239], [2.9275, 5.507449, 42.555243], [5.680713, 2.642468, 26.349415], [5.677166, 2.639568, 34.475239], [5.682735, 2.641092, 42.551818], [2.813866, 0.227654, 22.389635], [2.808587, 0.231725, 30.421126], [2.810666, 0.232162, 38.52399], [2.835274, 0.253951, 46.569855], [0.058553, 3.098424, 30.41846], [0.054656, 3.098662, 38.52399], [0.041801, 3.073721, 46.605148]]}}, "run_times": ["r²SCAN relaxation of a strained layer in the DFT code, 4 runs (20 atoms): 45 to 84 s each on 16 vCPUs (AMD EPYC, Intel Xeon).", "r²SCAN bands and permittivity of a strained layer in the DFT code, 2 runs (20 atoms): 61 to 240 s each on 16 vCPUs (AMD EPYC, Intel Xeon).", "r²SCAN, HSE06, dielectric-dependent hybrid and spin–orbit levels of a strained layer in the DFT code, 2 runs (20 atoms): 133 to 148 s each on 16 vCPUs (AMD EPYC).", "r²SCAN relaxation of the superlattice (120 atoms): 360 s on 16 vCPUs (AMD EPYC)."]}